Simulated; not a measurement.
{"material": "W(110) on Ta₂C(01−12) (anti-CdI₂ structure)", "family": "metal films on conducting carbides and nitrides", "design": {"metal": "W(110)", "substrate": "Ta2C(01-12)"}, "interface": "W(110) on Ta₂C(01−12) (anti-CdI₂ structure)", "metal_structure": "bcc", "model": "A clean film on a clean face, at 0 K. It is strained to a common cell with at least six of its atoms to a layer, and never to a smaller one or a multiple of that, even where the two lattices match, so it usually meets the face at many different sites. The work of adhesion is the work to part them, or twice the metal's surface energy if that is less. The contact angle follows from it by the Young–Dupré equation.", "method": "r²SCAN+rVV10 with PAW at 450 eV, in the DFT code. The learned potential PET-MAD searched for the face's reconstruction and the film's placing, and DFT relaxed the lowest that it found, with the ceramic's lower half held and the film's outer layers rigid. There is no dipole correction. Each material's crystal and surface energy, and an insulator's band edges, were calculated once beforehand, and aren't among this design's timed runs.", "check_against_measurements": {"summary": "The work of adhesion was compared with published wetting, mostly read at second hand (Samsonov 1980, Xiao 1996, Nicholas 1998, Frage 2002, and others). Nearly all is of liquid drops, whose works were divided by 0.78, the median ratio of the liquids' measured tensions to the calculated surface energies. Only six pairs on these crystals were scored, too few for a verdict. Changes between Ag, Cu, Co and Ni on TiN were 0.89 J/m² off, against 1.68 for predicting none. The one change of substrate was 2.7 J/m² off, against a single doubtful angle for Co on ZrN, so the least change is supported only for a change of metal. On TiN and TiC, Ag, Cu, Co and Sn came out 0.5 to 1.2 J/m² too high. Pairs that reacted in the laboratory or were disputed were left out, though some are allowed here, such as Co on TiC. The angle was not scored, and the height is unchecked. Those six are all on the rock salt structure. Two that were found later, Cu on Mo₂C and Ag on Ti₂SnC, were missed by 0.1 and 0.2 J/m². The second was calculated to wet fully, so its value is just twice silver's surface energy. The other structures are unchecked, as are films of Sb, Bi and compounds.", "properties": {"work of adhesion": {"bar": "missed, with an error in a change of 1.30 J/m² where at most 0.45 was allowed, on 4 independent changes where 8 were needed", "least_change_taken_as_resolved": "1.5 J/m²"}}}, "work_of_adhesion_J_per_m2": 4.34, "work_to_part_J_per_m2": 4.34, "work_to_part_before_sides_relax_J_per_m2": 4.97, "work_to_part_by_PET_MAD_J_per_m2": 3.89, "given_back_as_sides_relax_J_per_m2": {"film": 0.44, "ceramic": 0.2}, "contact_angle_degrees": 84, "metal_surface_energy_J_per_m2": 3.91, "ceramic_surface_energy_mean_of_both_faces_J_per_m2": 3.46, "first_layer_above_highest_ceramic_atom_angstrom": 2.07, "first_layer_to_nearest_ceramic_atom": {"W–Ta": {"least_angstrom": 2.5, "mean_angstrom": 2.77, "film_atoms": 13, "film_atoms_near_the_least": 10, "near_means_within_angstrom": 0.35}, "W–C": {"least_angstrom": 2.24, "mean_angstrom": 3.12, "film_atoms": 13, "film_atoms_near_the_least": 5, "near_means_within_angstrom": 0.35}}, "in_the_top_angstrom_of_a_cell_of_the_bare_face": "2 Ta and 1 C", "area_angstrom2": 90.5, "film_principal_strains": [0.0288, -0.042], "angle_as_laid_between_film_shortest_in_plane_bond_and_face_shortest_repeat_degrees": 25.2, "k_mesh": [3, 2, 1], "crystals": ["Ta₂C is indexed in P-3m1, with a = 3.103 Å, c = 4.933 Å, as DFT relaxed it. It started from the Crystallography Open Database's entry 8101059, which PET-MAD relaxed first."], "structure_relaxed_by_PET_MAD": {"cell_angstrom": [[3.103, 7.295, 0.0], [-9.308, 7.295, 0.0], [0.0, 0.0, 27.54]], "elements": ["Ta", "Ta", "Ta", "Ta", "C", "C", "C", "C", "Ta", "Ta", "Ta", "Ta", "Ta", "Ta", "Ta", "Ta", "C", "C", "C", "C", "Ta", "Ta", "Ta", "Ta", "Ta", "Ta", "Ta", "Ta", "C", "C", "C", "C", "Ta", "Ta", "Ta", "Ta", "Ta", "Ta", "Ta", "Ta", "C", "C", "C", "C", "Ta", "Ta", "Ta", "Ta", "Ta", "Ta", "Ta", "Ta", "C", "C", "C", "C", "Ta", "Ta", "Ta", "Ta", "W", "W", "W", "W", "W", "W", "W", "W", "W", "W", "W", "W", "W", "W", "W", "W", "W", "W", "W", "W", "W", "W", "W", "W", "W", "W", "W", "W", "W", "W", "W", "W", "W", "W", "W", "W", "W", "W", "W", "W", "W", "W", "W", "W", "W", "W", "W", "W", "W", "W", "W", "W"], "positions_angstrom": [[-4.653, 12.717, 5.5], [-4.653, 5.422, 5.5], [1.553, 5.422, 5.5], [-1.55, 5.422, 5.5], [-6.204, 11.224, 5.597], [-3.102, 11.224, 5.597], [0.001, 3.929, 5.597], [-3.102, 3.929, 5.597], [-4.653, 9.789, 6.101], [-1.55, 9.789, 6.101], [-7.756, 9.789, 6.101], [-1.55, 2.494, 6.101], [-6.205, 7.457, 7.158], [-3.102, 7.457, 7.158], [0.001, 0.162, 7.158], [0.001, 7.457, 7.158], [-4.653, 13.24, 7.527], [-4.653, 5.945, 7.527], [1.552, 5.945, 7.527], [-1.551, 5.945, 7.527], [-6.205, 11.744, 7.847], [-3.102, 11.744, 7.847], [0.001, 4.449, 7.847], [-3.102, 4.449, 7.847], [-4.654, 9.426, 8.99], [-1.551, 9.426, 8.99], [-7.757, 9.426, 8.99], [-1.551, 2.131, 8.99], [-6.206, 7.919, 9.308], [-3.103, 7.919, 9.308], [0.0, 0.624, 9.308], [0.0, 7.919, 9.308], [-7.752, 6.413, 9.644], [-4.655, 6.416, 9.645], [1.547, 6.388, 9.646], [-1.554, 6.396, 9.65], [-6.22, 11.476, 10.94], [-3.101, 11.446, 10.776], [0.007, 4.158, 10.993], [-3.098, 4.094, 10.789], [-4.641, 9.921, 11.056], [-1.562, 9.886, 11.058], [-7.761, 9.903, 11.102], [-1.547, 2.583, 11.061], [-6.171, 8.418, 11.47], [-3.113, 8.364, 11.461], [0.001, 1.077, 11.423], [-0.037, 8.328, 11.449], [-4.572, 13.53, 12.712], [-4.596, 6.103, 12.71], [1.532, 6.211, 12.922], [-1.623, 6.056, 12.743], [-6.17, 12.022, 13.397], [-3.08, 12.01, 12.919], [-0.021, 4.589, 13.349], [-3.116, 4.5, 12.945], [-4.566, 10.471, 13.109], [-1.622, 10.382, 13.118], [-7.666, 10.325, 13.22], [-1.682, 2.875, 13.15], [2.32, 13.25, 15.29], [2.168, 10.435, 15.531], [1.774, 7.607, 15.337], [4.571, 12.013, 15.336], [-0.156, 14.284, 15.169], [-0.28, 11.556, 15.213], [-0.56, 8.669, 15.149], [-2.656, 15.275, 14.926], [-2.892, 12.442, 15.112], [0.039, 16.966, 15.374], [4.308, 8.967, 15.437], [-5.354, 13.495, 15.279], [-2.488, 18.016, 15.451], [3.527, 13.985, 17.556], [3.302, 11.17, 17.648], [3.044, 8.302, 17.619], [2.806, 5.53, 17.603], [1.14, 15.081, 17.525], [0.894, 12.324, 17.551], [0.655, 9.493, 17.549], [-1.269, 16.15, 17.538], [-1.497, 13.394, 17.45], [-1.714, 10.594, 17.51], [-3.653, 17.267, 17.609], [-3.859, 14.447, 17.502], [-4.11, 11.687, 17.555], [2.209, 13.105, 19.805], [1.97, 10.3, 19.805], [1.732, 7.494, 19.805], [4.596, 11.983, 19.805], [-0.178, 14.228, 19.805], [-0.417, 11.422, 19.805], [-0.655, 8.616, 19.805], [-2.565, 15.35, 19.805], [-2.803, 12.544, 19.805], [0.061, 17.033, 19.805], [4.357, 9.177, 19.805], [-5.19, 13.666, 19.805], [-2.326, 18.155, 19.805], [3.522, 13.947, 22.04], [3.283, 11.141, 22.04], [3.044, 8.336, 22.04], [2.806, 5.53, 22.04], [1.135, 15.069, 22.04], [0.896, 12.264, 22.04], [0.658, 9.458, 22.04], [-1.252, 16.192, 22.04], [-1.491, 13.386, 22.04], [-1.729, 10.58, 22.04], [-3.639, 17.314, 22.04], [-3.877, 14.508, 22.04], [-4.116, 11.702, 22.04]]}, "structure_relaxed_by_DFT": {"cell_angstrom": [[3.103, 7.295, 0.0], [-9.308, 7.295, 0.0], [0.0, 0.0, 27.54]], "elements": ["Ta", "Ta", "Ta", "Ta", "C", "C", "C", "C", "Ta", "Ta", "Ta", "Ta", "Ta", "Ta", "Ta", "Ta", "C", "C", "C", "C", "Ta", "Ta", "Ta", "Ta", "Ta", "Ta", "Ta", "Ta", "C", "C", "C", "C", "Ta", "Ta", "Ta", "Ta", "Ta", "Ta", "Ta", "Ta", "C", "C", "C", "C", "Ta", "Ta", "Ta", "Ta", "Ta", "Ta", "Ta", "Ta", "C", "C", "C", "C", "Ta", "Ta", "Ta", "Ta", "W", "W", "W", "W", "W", "W", "W", "W", "W", "W", "W", "W", "W", "W", "W", "W", "W", "W", "W", "W", "W", "W", "W", "W", "W", "W", "W", "W", "W", "W", "W", "W", "W", "W", "W", "W", "W", "W", "W", "W", "W", "W", "W", "W", "W", "W", "W", "W", "W", "W", "W", "W"], "positions_angstrom": [[-4.653, 12.717, 5.5], [-4.653, 5.422, 5.5], [1.553, 5.422, 5.5], [-1.55, 5.422, 5.5], [-6.204, 11.224, 5.597], [-3.102, 11.224, 5.597], [0.001, 3.929, 5.597], [-3.102, 3.929, 5.597], [-4.653, 9.789, 6.101], [-1.55, 9.789, 6.101], [-7.756, 9.789, 6.101], [-1.55, 2.494, 6.101], [-6.205, 7.457, 7.158], [-3.102, 7.457, 7.158], [0.001, 0.162, 7.158], [0.001, 7.457, 7.158], [-4.653, 13.24, 7.527], [-4.653, 5.945, 7.527], [1.552, 5.945, 7.527], [-1.551, 5.945, 7.527], [-6.205, 11.744, 7.847], [-3.102, 11.744, 7.847], [0.001, 4.449, 7.847], [-3.102, 4.449, 7.847], [-4.654, 9.426, 8.99], [-1.551, 9.426, 8.99], [-7.757, 9.426, 8.99], [-1.551, 2.131, 8.99], [-6.206, 7.919, 9.308], [-3.103, 7.919, 9.308], [0.0, 0.624, 9.308], [0.0, 7.919, 9.308], [-7.751, 6.416, 9.617], [-4.648, 6.414, 9.622], [1.546, 6.409, 9.628], [-1.554, 6.406, 9.63], [-6.218, 11.444, 10.842], [-3.106, 11.44, 10.757], [0.022, 4.126, 10.872], [-3.103, 4.093, 10.793], [-4.651, 9.914, 11.035], [-1.562, 9.899, 11.042], [-7.752, 9.901, 11.042], [-1.546, 2.59, 11.081], [-6.18, 8.395, 11.437], [-3.113, 8.376, 11.455], [-0.003, 1.085, 11.44], [-0.001, 8.37, 11.46], [-4.614, 13.479, 12.64], [-4.643, 6.099, 12.667], [1.528, 6.093, 12.808], [-1.622, 6.117, 12.614], [-6.159, 11.977, 13.135], [-3.111, 11.978, 12.891], [-0.002, 4.633, 13.126], [-3.142, 4.57, 12.957], [-4.612, 10.447, 13.087], [-1.636, 10.384, 13.096], [-7.622, 10.272, 13.15], [-1.572, 3.107, 13.175], [2.027, 12.905, 15.219], [1.762, 9.999, 15.633], [1.502, 7.263, 15.311], [4.27, 11.716, 15.343], [-0.342, 14.064, 15.157], [-0.517, 11.284, 15.289], [-0.81, 8.393, 15.05], [-2.834, 15.119, 14.949], [-3.053, 12.271, 15.112], [-0.124, 16.752, 15.273], [4.019, 8.779, 15.228], [-5.558, 13.285, 15.196], [-2.679, 17.828, 15.398], [3.275, 13.698, 17.495], [3.066, 10.892, 17.598], [2.826, 8.015, 17.533], [2.57, 5.264, 17.531], [0.907, 14.819, 17.458], [0.659, 12.059, 17.521], [0.384, 9.182, 17.567], [-1.498, 15.911, 17.468], [-1.731, 13.159, 17.425], [-1.955, 10.335, 17.467], [-3.891, 16.999, 17.51], [-4.099, 14.221, 17.423], [-4.345, 11.445, 17.486], [1.974, 12.841, 19.75], [1.735, 10.036, 19.75], [1.496, 7.23, 19.75], [4.36, 11.719, 19.75], [-0.413, 13.964, 19.75], [-0.652, 11.158, 19.75], [-0.891, 8.352, 19.75], [-2.8, 15.086, 19.75], [-3.039, 12.28, 19.75], [-0.175, 16.769, 19.75], [4.122, 8.913, 19.75], [-5.426, 13.402, 19.75], [-2.561, 17.891, 19.75], [3.286, 13.683, 21.986], [3.048, 10.877, 21.986], [2.809, 8.072, 21.986], [2.57, 5.266, 21.986], [0.899, 14.805, 21.986], [0.661, 12.0, 21.986], [0.422, 9.194, 21.986], [-1.487, 15.928, 21.986], [-1.726, 13.122, 21.986], [-1.965, 10.316, 21.986], [-3.874, 17.05, 21.986], [-4.113, 14.244, 21.986], [-4.352, 11.438, 21.986]]}, "run_times": ["search of a film's placings with PET-MAD (112 atoms): 71 s on 16 vCPUs (AMD EPYC).", "r²SCAN+rVV10 relaxation of a slab, 5 runs (52 to 112 atoms): 36 to 696 s each on 16 vCPUs (AMD EPYC, Intel Xeon)."]}